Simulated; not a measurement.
{"material": "Ru(0001) on N-ended Ta₂N(0001) (ε-Fe₂N structure)", "family": "metal films on ceramics with which they would react", "design": {"metal": "Ru(0001)", "substrate": "Ta2N(0001):N"}, "interface": "Ru(0001) on N-ended Ta₂N(0001) (ε-Fe₂N structure)", "metal_structure": "hcp", "model": "A clean film on a clean face, at 0 K. It is strained to a common cell with at least six of its atoms to a layer, and never to a smaller one or a multiple of that, even where the two lattices match, so it usually meets the face at many different sites. The work of adhesion is the work to part them, or twice the metal's surface energy if that is less. The contact angle follows from it by the Young–Dupré equation.", "method": "r²SCAN+rVV10 with PAW at 450 eV, in the DFT code. The learned potential PET-MAD searched for the face's reconstruction and the film's placing, and DFT relaxed the lowest that it found, with the ceramic's lower half held and the film's outer layers rigid. There is no dipole correction. Each material's crystal and surface energy, and an insulator's band edges, were calculated once beforehand, and aren't among this design's timed runs.", "check_against_measurements": {"summary": "This method failed its check. On 45 pairs that would react, changes in the work of adhesion were 1.3 J/m² from those of liquid drops, mostly read at second hand, where 0.45 was allowed and predicting none gives 0.94. Under half of the large changes had the right sign. The drops' works were divided by 0.78, for temperature. A real drop lies on the products of its reaction, while this film lies on the unreacted crystal. The angle was not scored, and the height and any barrier are unchecked.", "properties": {}}, "warnings": ["This face's ending names its highest atoms, or an ionic crystal's highest cation, which needn't make up its whole outer plane."], "work_of_adhesion_J_per_m2": 2.99, "work_to_part_J_per_m2": 2.99, "work_to_part_before_sides_relax_J_per_m2": 3.95, "work_to_part_by_PET_MAD_J_per_m2": 2.58, "given_back_as_sides_relax_J_per_m2": {"film": 0.52, "ceramic": 0.44}, "contact_angle_degrees": 94, "metal_surface_energy_J_per_m2": 3.24, "ceramic_surface_energy_mean_of_both_faces_J_per_m2": 3.24, "first_layer_above_highest_ceramic_atom_angstrom": 1.51, "first_layer_to_nearest_ceramic_atom": {"Ru–Ta": {"least_angstrom": 2.73, "mean_angstrom": 2.88, "film_atoms": 24, "film_atoms_near_the_least": 24, "near_means_within_angstrom": 0.35}, "Ru–N": {"least_angstrom": 2.01, "mean_angstrom": 2.37, "film_atoms": 24, "film_atoms_near_the_least": 18, "near_means_within_angstrom": 0.35}}, "in_the_top_angstrom_of_a_cell_of_the_bare_face": "2 N and 3 Ta", "area_angstrom2": 144.8, "film_principal_strains": [0.0274, -0.0668], "angle_as_laid_between_film_shortest_in_plane_bond_and_face_shortest_repeat_degrees": 0.0, "k_mesh": [5, 1, 1], "crystals": ["Ta₂N is indexed in P-31m, with a = 5.279 Å, c = 4.921 Å, as DFT relaxed it. It started from the Materials Project's entry mp-1079438, which PET-MAD relaxed first."], "structure_relaxed_by_PET_MAD": {"cell_angstrom": [[5.279, 0.0, 0.0], [-0.0, 27.43, 0.0], [0.0, 0.0, 27.459]], "elements": ["Ta", "Ta", "Ta", "Ta", "Ta", "Ta", "Ta", "Ta", "Ta", "Ta", "Ta", "Ta", "Ta", "Ta", "Ta", "Ta", "Ta", "Ta", "N", "N", "N", "N", "N", "N", "Ta", "Ta", "Ta", "Ta", "Ta", "Ta", "Ta", "Ta", "Ta", "Ta", "Ta", "Ta", "Ta", "Ta", "Ta", "Ta", "Ta", "Ta", "N", "N", "N", "N", "N", "N", "N", "N", "N", "N", "N", "N", "Ta", "Ta", "Ta", "Ta", "Ta", "Ta", "Ta", "Ta", "Ta", "Ta", "Ta", "Ta", "Ta", "Ta", "Ta", "Ta", "Ta", "Ta", "N", "N", "N", "N", "N", "N", "Ta", "Ta", "Ta", "Ta", "Ta", "Ta", "Ta", "Ta", "Ta", "Ta", "Ta", "Ta", "Ta", "Ta", "Ta", "Ta", "Ta", "Ta", "N", "N", "N", "N", "N", "N", "N", "N", "N", "N", "N", "N", "Ru", "Ru", "Ru", "Ru", "Ru", "Ru", "Ru", "Ru", "Ru", "Ru", "Ru", "Ru", "Ru", "Ru", "Ru", "Ru", "Ru", "Ru", "Ru", "Ru", "Ru", "Ru", "Ru", "Ru", "Ru", "Ru", "Ru", "Ru", "Ru", "Ru", "Ru", "Ru", "Ru", "Ru", "Ru", "Ru", "Ru", "Ru", "Ru", "Ru", "Ru", "Ru", "Ru", "Ru", "Ru", "Ru", "Ru", "Ru", "Ru", "Ru", "Ru", "Ru", "Ru", "Ru", "Ru", "Ru", "Ru", "Ru", "Ru", "Ru", "Ru", "Ru", "Ru", "Ru", "Ru", "Ru", "Ru", "Ru", "Ru", "Ru", "Ru", "Ru", "Ru", "Ru", "Ru", "Ru", "Ru", "Ru", "Ru", "Ru", "Ru", "Ru", "Ru", "Ru", "Ru", "Ru", "Ru", "Ru", "Ru", "Ru", "Ru", "Ru", "Ru", "Ru", "Ru", "Ru"], "positions_angstrom": [[1.722, 2.978, 5.5], [4.362, 7.549, 5.5], [1.722, 12.121, 5.5], [4.362, 16.693, 5.5], [1.722, 21.264, 5.5], [4.362, 25.836, 5.5], [4.36, 1.595, 5.501], [1.721, 6.167, 5.501], [4.36, 10.738, 5.501], [1.721, 15.31, 5.501], [4.36, 19.882, 5.501], [1.721, 24.454, 5.501], [1.843, 27.429, 5.504], [4.483, 4.571, 5.504], [1.843, 9.143, 5.504], [4.483, 13.714, 5.504], [1.843, 18.286, 5.504], [4.482, 22.858, 5.504], [0.001, 0.0, 6.625], [2.64, 4.572, 6.625], [0.001, 9.144, 6.625], [2.64, 13.715, 6.625], [0.001, 18.287, 6.625], [2.64, 22.859, 6.625], [0.874, 1.514, 7.87], [3.513, 6.085, 7.87], [0.874, 10.657, 7.87], [3.513, 15.229, 7.87], [0.874, 19.8, 7.87], [3.513, 24.372, 7.87], [3.513, 3.058, 7.87], [0.874, 7.63, 7.87], [3.513, 12.202, 7.87], [0.874, 16.774, 7.87], [3.513, 21.345, 7.87], [0.874, 25.917, 7.87], [3.531, 0.0, 7.868], [0.892, 4.572, 7.868], [3.531, 9.143, 7.868], [0.892, 13.715, 7.868], [3.531, 18.287, 7.868], [0.892, 22.858, 7.868], [2.639, 1.524, 9.115], [5.279, 6.096, 9.115], [2.639, 10.667, 9.115], [5.279, 15.239, 9.115], [2.639, 19.811, 9.115], [5.279, 24.382, 9.115], [-0.0, 3.048, 9.115], [2.64, 7.62, 9.115], [-0.0, 12.191, 9.115], [2.639, 16.763, 9.115], [-0.0, 21.335, 9.115], [2.639, 25.906, 9.115], [1.74, 3.032, 10.377], [4.378, 7.597, 10.368], [1.745, 12.181, 10.358], [4.418, 16.76, 10.372], [1.781, 21.342, 10.381], [4.403, 25.908, 10.382], [4.389, 1.53, 10.387], [1.737, 6.095, 10.382], [4.385, 10.667, 10.364], [1.76, 15.242, 10.354], [4.423, 19.821, 10.363], [1.772, 24.394, 10.38], [1.766, -0.003, 10.386], [4.381, 4.565, 10.387], [1.747, 9.135, 10.382], [4.396, 13.717, 10.379], [1.802, 18.284, 10.373], [4.435, 22.865, 10.37], [-0.001, -0.003, 11.584], [2.592, 4.55, 11.579], [-0.033, 9.12, 11.562], [2.615, 13.725, 11.561], [0.069, 18.297, 11.556], [2.692, 22.878, 11.566], [0.827, 1.484, 12.876], [3.422, 6.04, 12.854], [0.802, 10.62, 12.825], [3.468, 15.249, 12.818], [0.957, 19.822, 12.809], [3.563, 24.366, 12.86], [3.434, 3.056, 12.867], [0.776, 7.618, 12.874], [3.431, 12.199, 12.802], [0.896, 16.823, 12.899], [3.604, 21.396, 12.834], [0.885, 25.941, 12.866], [3.548, -0.0, 12.86], [0.834, 4.547, 12.85], [3.468, 9.102, 12.78], [0.837, 13.724, 12.775], [3.627, 18.32, 12.777], [0.992, 22.883, 12.852], [2.592, 1.493, 14.046], [-0.103, 6.064, 13.963], [2.608, 10.649, 13.816], [-0.039, 15.252, 13.836], [2.762, 19.863, 13.942], [0.076, 24.372, 14.049], [-0.087, 3.01, 13.969], [2.563, 7.598, 13.88], [-0.054, 12.187, 13.8], [2.727, 16.832, 13.867], [0.127, 21.35, 13.94], [2.678, 25.892, 13.959], [8.121, 18.362, 15.383], [5.468, 18.373, 15.103], [4.162, 20.588, 15.529], [6.822, 20.571, 15.527], [5.458, 22.846, 15.548], [4.055, 25.109, 15.556], [8.061, 22.86, 15.099], [6.693, 25.13, 15.53], [5.249, 27.401, 15.13], [3.827, 29.692, 15.549], [7.903, 27.399, 15.545], [6.468, 29.653, 15.566], [4.955, 32.003, 15.477], [7.621, 31.958, 15.139], [6.135, 34.26, 15.641], [4.627, 36.522, 15.49], [8.737, 34.21, 15.599], [7.227, 36.591, 15.139], [5.705, 38.789, 15.605], [4.404, 41.08, 15.051], [8.401, 38.827, 15.652], [7.033, 41.087, 15.538], [5.535, 43.366, 15.698], [8.174, 43.311, 15.715], [4.263, 17.494, 17.366], [6.884, 17.476, 17.419], [5.636, 19.715, 17.604], [8.275, 19.726, 17.61], [6.926, 22.072, 17.616], [5.458, 24.326, 17.66], [4.277, 22.016, 17.671], [8.11, 24.308, 17.644], [6.617, 26.61, 17.654], [5.161, 28.876, 17.646], [3.99, 26.642, 17.646], [7.788, 28.894, 17.663], [6.249, 31.21, 17.632], [8.888, 31.194, 17.633], [7.434, 33.428, 17.662], [5.847, 35.767, 17.679], [4.778, 33.443, 17.668], [8.462, 35.773, 17.627], [7.022, 37.972, 17.64], [5.467, 40.313, 17.62], [4.39, 37.988, 17.668], [8.111, 40.292, 17.724], [6.749, 42.461, 17.7], [4.125, 42.437, 17.676], [8.838, 18.236, 19.832], [6.198, 18.236, 19.832], [4.658, 20.521, 19.832], [7.298, 20.521, 19.832], [5.758, 22.807, 19.832], [4.218, 25.093, 19.832], [8.398, 22.807, 19.832], [6.858, 25.093, 19.832], [5.318, 27.379, 19.832], [3.778, 29.665, 19.832], [7.958, 27.379, 19.832], [6.418, 29.665, 19.832], [4.878, 31.951, 19.832], [7.518, 31.951, 19.832], [5.978, 34.236, 19.832], [4.438, 36.522, 19.832], [8.618, 34.236, 19.832], [7.078, 36.522, 19.832], [5.538, 38.808, 19.832], [3.998, 41.094, 19.832], [8.178, 38.808, 19.832], [6.638, 41.094, 19.832], [5.098, 43.38, 19.832], [7.738, 43.38, 19.832], [4.952, 17.474, 21.96], [7.591, 17.474, 21.96], [6.051, 19.76, 21.96], [8.691, 19.76, 21.96], [7.151, 22.045, 21.96], [5.612, 24.331, 21.96], [4.512, 22.045, 21.96], [8.251, 24.331, 21.96], [6.711, 26.617, 21.96], [5.172, 28.903, 21.96], [4.072, 26.617, 21.96], [7.811, 28.903, 21.96], [6.271, 31.189, 21.96], [8.911, 31.189, 21.96], [7.371, 33.474, 21.96], [5.831, 35.76, 21.96], [4.732, 33.474, 21.96], [8.471, 35.76, 21.96], [6.931, 38.046, 21.96], [5.392, 40.332, 21.96], [4.292, 38.046, 21.96], [8.031, 40.332, 21.96], [6.491, 42.618, 21.96], [3.852, 42.618, 21.96]]}, "structure_relaxed_by_DFT": {"cell_angstrom": [[5.279, 0.0, 0.0], [-0.0, 27.43, 0.0], [0.0, 0.0, 27.459]], "elements": ["Ta", "Ta", "Ta", "Ta", "Ta", "Ta", "Ta", "Ta", "Ta", "Ta", "Ta", "Ta", "Ta", "Ta", "Ta", "Ta", "Ta", "Ta", "N", "N", "N", "N", "N", "N", "Ta", "Ta", "Ta", "Ta", "Ta", "Ta", "Ta", "Ta", "Ta", "Ta", "Ta", "Ta", "Ta", "Ta", "Ta", "Ta", "Ta", "Ta", "N", "N", "N", "N", "N", "N", "N", "N", "N", "N", "N", "N", "Ta", "Ta", "Ta", "Ta", "Ta", "Ta", "Ta", "Ta", "Ta", "Ta", "Ta", "Ta", "Ta", "Ta", "Ta", "Ta", "Ta", "Ta", "N", "N", "N", "N", "N", "N", "Ta", "Ta", "Ta", "Ta", "Ta", "Ta", "Ta", "Ta", "Ta", "Ta", "Ta", "Ta", "Ta", "Ta", "Ta", "Ta", "Ta", "Ta", "N", "N", "N", "N", "N", "N", "N", "N", "N", "N", "N", "N", "Ru", "Ru", "Ru", "Ru", "Ru", "Ru", "Ru", "Ru", "Ru", "Ru", "Ru", "Ru", "Ru", "Ru", "Ru", "Ru", "Ru", "Ru", "Ru", "Ru", "Ru", "Ru", "Ru", "Ru", "Ru", "Ru", "Ru", "Ru", "Ru", "Ru", "Ru", "Ru", "Ru", "Ru", "Ru", "Ru", "Ru", "Ru", "Ru", "Ru", "Ru", "Ru", "Ru", "Ru", "Ru", "Ru", "Ru", "Ru", "Ru", "Ru", "Ru", "Ru", "Ru", "Ru", "Ru", "Ru", "Ru", "Ru", "Ru", "Ru", "Ru", "Ru", "Ru", "Ru", "Ru", "Ru", "Ru", "Ru", "Ru", "Ru", "Ru", "Ru", "Ru", "Ru", "Ru", "Ru", "Ru", "Ru", "Ru", "Ru", "Ru", "Ru", "Ru", "Ru", "Ru", "Ru", "Ru", "Ru", "Ru", "Ru", "Ru", "Ru", "Ru", "Ru", "Ru", "Ru"], "positions_angstrom": [[1.722, 2.978, 5.5], [4.362, 7.549, 5.5], [1.722, 12.121, 5.5], [4.362, 16.693, 5.5], [1.722, 21.264, 5.5], [4.362, 25.836, 5.5], [4.36, 1.595, 5.501], [1.721, 6.167, 5.501], [4.36, 10.738, 5.501], [1.721, 15.31, 5.501], [4.36, 19.882, 5.501], [1.721, 24.454, 5.501], [1.843, 27.429, 5.504], [4.483, 4.571, 5.504], [1.843, 9.143, 5.504], [4.483, 13.714, 5.504], [1.843, 18.286, 5.504], [4.482, 22.858, 5.504], [0.001, 0.0, 6.625], [2.64, 4.572, 6.625], [0.001, 9.144, 6.625], [2.64, 13.715, 6.625], [0.001, 18.287, 6.625], [2.64, 22.859, 6.625], [0.874, 1.514, 7.87], [3.513, 6.085, 7.87], [0.874, 10.657, 7.87], [3.513, 15.229, 7.87], [0.874, 19.8, 7.87], [3.513, 24.372, 7.87], [3.513, 3.058, 7.87], [0.874, 7.63, 7.87], [3.513, 12.202, 7.87], [0.874, 16.774, 7.87], [3.513, 21.345, 7.87], [0.874, 25.917, 7.87], [3.531, 0.0, 7.868], [0.892, 4.572, 7.868], [3.531, 9.143, 7.868], [0.892, 13.715, 7.868], [3.531, 18.287, 7.868], [0.892, 22.858, 7.868], [2.639, 1.524, 9.115], [5.279, 6.096, 9.115], [2.639, 10.667, 9.115], [5.279, 15.239, 9.115], [2.639, 19.811, 9.115], [5.279, 24.382, 9.115], [0.0, 3.048, 9.115], [2.64, 7.62, 9.115], [0.0, 12.191, 9.115], [2.639, 16.763, 9.115], [0.0, 21.335, 9.115], [2.639, 25.906, 9.115], [1.749, 3.044, 10.373], [4.386, 7.609, 10.36], [1.747, 12.182, 10.358], [4.415, 16.745, 10.373], [1.781, 21.341, 10.372], [4.404, 25.91, 10.376], [4.393, 1.533, 10.379], [1.746, 6.1, 10.377], [4.388, 10.672, 10.358], [1.76, 15.237, 10.346], [4.418, 19.816, 10.355], [1.771, 24.396, 10.376], [1.766, 0.004, 10.378], [4.391, 4.57, 10.383], [1.749, 9.14, 10.376], [4.391, 13.714, 10.375], [1.788, 18.281, 10.373], [4.427, 22.865, 10.373], [0.002, 0.005, 11.566], [2.61, 4.563, 11.568], [-0.036, 9.132, 11.55], [2.602, 13.721, 11.55], [0.042, 18.285, 11.54], [2.678, 22.874, 11.559], [0.854, 1.518, 12.834], [3.453, 6.083, 12.827], [0.775, 10.658, 12.806], [3.445, 15.264, 12.793], [0.932, 19.828, 12.778], [3.561, 24.388, 12.829], [3.477, 3.047, 12.827], [0.79, 7.61, 12.82], [3.405, 12.188, 12.787], [0.886, 16.795, 12.875], [3.587, 21.374, 12.82], [0.903, 25.93, 12.825], [3.533, 0.007, 12.828], [0.842, 4.556, 12.828], [3.437, 9.126, 12.751], [0.794, 13.736, 12.749], [3.577, 18.31, 12.737], [0.948, 22.883, 12.814], [2.61, 1.511, 13.938], [-0.077, 6.075, 13.887], [2.547, 10.65, 13.814], [-0.086, 15.262, 13.83], [2.712, 19.833, 13.835], [0.068, 24.382, 13.942], [-0.064, 3.025, 13.91], [2.557, 7.612, 13.839], [-0.103, 12.212, 13.791], [2.694, 16.841, 13.856], [0.097, 21.362, 13.88], [2.671, 25.905, 13.903], [8.224, 18.417, 15.39], [5.528, 18.406, 15.065], [4.271, 20.627, 15.556], [6.892, 20.571, 15.52], [5.513, 22.872, 15.552], [4.086, 25.105, 15.543], [8.109, 22.863, 15.135], [6.712, 25.154, 15.523], [5.258, 27.409, 15.161], [3.799, 29.708, 15.543], [7.918, 27.418, 15.539], [6.444, 29.656, 15.555], [4.925, 32.026, 15.471], [7.6, 31.973, 15.245], [6.078, 34.285, 15.613], [4.626, 36.542, 15.451], [8.69, 34.248, 15.584], [7.225, 36.6, 15.173], [5.706, 38.81, 15.584], [4.401, 41.114, 15.074], [8.386, 38.851, 15.63], [7.039, 41.107, 15.479], [5.57, 43.41, 15.673], [8.191, 43.352, 15.694], [4.358, 17.534, 17.352], [7.001, 17.499, 17.445], [5.724, 19.729, 17.616], [8.347, 19.762, 17.609], [6.96, 22.1, 17.606], [5.484, 24.341, 17.647], [4.314, 22.044, 17.668], [8.138, 24.332, 17.635], [6.62, 26.627, 17.636], [5.158, 28.902, 17.634], [3.992, 26.669, 17.625], [7.785, 28.906, 17.646], [6.24, 31.236, 17.613], [8.87, 31.211, 17.614], [7.411, 33.46, 17.643], [5.834, 35.786, 17.651], [4.756, 33.467, 17.651], [8.468, 35.803, 17.624], [7.02, 38.007, 17.647], [5.482, 40.344, 17.604], [4.394, 38.005, 17.639], [8.123, 40.327, 17.687], [6.762, 42.479, 17.676], [4.144, 42.48, 17.666], [8.837, 18.256, 19.783], [6.198, 18.256, 19.783], [4.658, 20.542, 19.783], [7.298, 20.542, 19.783], [5.758, 22.828, 19.783], [4.218, 25.114, 19.783], [8.398, 22.828, 19.783], [6.858, 25.114, 19.783], [5.318, 27.4, 19.783], [3.778, 29.686, 19.783], [7.958, 27.4, 19.783], [6.418, 29.686, 19.783], [4.878, 31.972, 19.783], [7.518, 31.972, 19.783], [5.978, 34.257, 19.783], [4.438, 36.543, 19.783], [8.618, 34.257, 19.783], [7.078, 36.543, 19.783], [5.538, 38.829, 19.783], [3.998, 41.115, 19.783], [8.178, 38.829, 19.783], [6.638, 41.115, 19.783], [5.098, 43.401, 19.783], [7.738, 43.401, 19.783], [4.952, 17.494, 21.911], [7.591, 17.494, 21.911], [6.051, 19.78, 21.911], [8.691, 19.78, 21.911], [7.151, 22.066, 21.911], [5.611, 24.352, 21.911], [4.512, 22.066, 21.911], [8.251, 24.352, 21.911], [6.711, 26.638, 21.911], [5.172, 28.924, 21.911], [4.072, 26.638, 21.911], [7.811, 28.924, 21.911], [6.271, 31.21, 21.911], [8.911, 31.21, 21.911], [7.371, 33.495, 21.911], [5.831, 35.781, 21.911], [4.732, 33.495, 21.911], [8.471, 35.781, 21.911], [6.931, 38.067, 21.911], [5.391, 40.353, 21.911], [4.292, 38.067, 21.911], [8.031, 40.353, 21.911], [6.491, 42.639, 21.911], [3.852, 42.639, 21.911]]}, "notes_on_the_results": {"warnings": ["The ceramic's top, from which the height is taken, is at its highest N, and 0.21 Å above the bare face's. Of the atoms in its outer 1 Å, 10 of 12 N have risen by 0.10 to 0.22 Å. The rest have kept their heights within 0.1 Å.", "By PET-MAD's energies of known phases, these two would react, by 0.06 eV an atom. This is their contact before any new phase has grown."]}, "run_times": ["search of a film's placings with PET-MAD (204 atoms): 211 s on 16 vCPUs (Intel Xeon).", "r²SCAN+rVV10 relaxation of a slab, 5 runs (96 to 204 atoms): 290 to 3,103 s each on 16 vCPUs (Intel Xeon)."]}